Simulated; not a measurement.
{"material": "amorphous InGaZnO₄", "defect": "Cr in place of In", "method": "These results are calculated by density functional theory, in the hybrid HSE06 unless a key names another functional. The film is modelled by 6 periodic cells, with no surface, which were chosen from 8 for a low energy and a wide gap. First the learned potential PET-MAD-S 1.6 quenched them from the melt at about 60 K/ps, with springs to keep hot anions from pairing. r²SCAN then aged each by keeping whichever of over 100 local disturbances lowered it, and r²SCAN+rVV10 relaxed it to zero stress. Plain r²SCAN then relaxed its atoms once more. Each site is a random In atom of a cell. The film only relaxes about the defect, and isn't melted or annealed with it, so an impurity that was there during growth may be bonded otherwise. Our plane-wave PAW DFT code relaxed each charge at fixed volume and spin, first in r²SCAN (500 eV) from distorted starts and from the neighbouring charges' structures, and then in HSE06 (450 eV) from the best of those, at the k-point (¼, ¼, ¼), with Γ too for the band edges. Spin–orbit coupling and zero-point motion are left out. Charged cells have Kumagai and Oba's correction, and vertical levels that of Gake et al., both in our own code, with the film's dielectric constants from perturbation theory in r²SCAN, at Γ in one to three of its cells.", "known_error": "In our tests, mostly on vacancies, H and main-group guests in oxides and nitrides, a site's thermodynamic level in HSE06 moved by 0.05 eV in VASP at the same structures (root mean square), by 0.2 in a cell four times as large, and by 0.2 with 60% more starts, which moved a mean of six sites by 0.1. Most hardly moved, and a few by 1 eV or more. Those starts moved HSE06's vertical levels by 0.4 eV, and formation energies in both HSE06 and r²SCAN by 0.2, apart from two sites in Si₃N₄. Where we compared them, HSE06's gaps of such cells lay from about 1.5 eV under measured ones (SiO₂ and AlN) to about 1 over (Nb₂O₅), so whether a level near an edge is in a real film's gap isn't settled.", "check_against_measurements": "In HSE06, eleven vertical levels in amorphous oxides were 0.9 eV from measured absorption, photoemission and detrapping energies (root mean square), which misses our bar of 0.6, though an absorption also has the attraction that these leave out. The error in a change was 1.2 eV, against 2.1 for predicting none. HSE06's thermodynamic levels in two silicate glasses failed against redox potentials in melts: under 80% of pairs were in order, and changes were worse than predicting none. A melt compensates each charge and these cells don't, and the errors follow the defect's charge, by about 1 eV for each unit.", "definitions": "A level is the Fermi level at which two relaxed charges are equal in energy, whatever barrier lies between them. A vertical level keeps the atoms of its first charge, and has no attraction between electron and hole. Each method's edges are its own highest filled and lowest empty levels of the same cell with nothing added. They can be tail states, and they and the film's own traps can lie on the miscoordinated atoms that a fast quench leaves. U is the level at which a charge gains an electron less that at which it loses one. It is given only at sites where every carrier is on or beside the defect, and the spin on the Cr changes in both steps with no bond between anions made or broken, so its mean needn't be the difference of the mean levels. A carrier counts as spread if under about half of it lies in a sphere of 15 atoms' volume. So small a cell can't hold a shallow, hydrogen-like state. A state with no unpaired electron is spin-restricted. Each method has its own state of each charge, which is the lowest that it found, except that one with a spread carrier has to be 0.7 eV lower to count, and one with a carrier trapped elsewhere 0.5 eV. Charges that weren't tried can be lower, as the film itself can trap further carriers. A bond is any contact within 0.45 Å of the covalent radii's sum that no third atom bridges at over 80°. Formation energies have the Fermi level at the method's own valence edge, and exchange atoms with bcc Cr and tetragonal In. They leave out what the glass itself gained, where undoing the defect shows a gain. If the Cr held all the change, its formal valence would be the charge plus 3. An atom's spin or share is that in its Voronoi cell.", "charges_tried": ["+3", "+2", "+1", "0", "−1"], "site": "4 of 6", "place_angstrom": [8.59, 1.51, 8.51], "bonds_of_the_In_that_was_there_in_r2scan": "O at 2.07, O at 2.11, O at 2.11, O at 2.12, O at 2.23 Å", "the_host_cells_atoms_by_number_of_bonds_in_r2scan": {"Ga": {"4": 9, "5": 5, "6": 1}, "In": {"5": 5, "6": 10}, "O": {"3": 24, "4": 36}, "Zn": {"4": 11, "5": 4}}, "structure_before_relaxing_made_from_the_r2scan_host": {"lattice_angstrom": [[10.903, -0.011, -0.027], [-0.012, 10.698, -0.102], [-0.027, -0.1, 10.955]], "positions_angstrom": {"Ga1": [5.69, 5.49, 4.15], "Ga2": [9.83, 1.01, 4.79], "Ga3": [9.52, 4.23, 11.1], "Ga4": [4.11, -0.54, 3.29], "Ga5": [3.78, 9.61, 0.17], "Ga6": [2.34, 6.7, 9.95], "Ga7": [9.78, 8.36, 5.24], "Ga8": [8.16, 7.44, -0.08], "Ga9": [10.02, 4.22, 5.88], "Ga10": [1.46, 1.82, 6.13], "Ga11": [1.55, 4.39, 7.52], "Ga12": [-0.01, 6.71, 0.47], "Ga13": [7.14, 2.9, 5.71], "Ga14": [5.01, 8.21, 5.47], "Ga15": [5.27, 1.11, 8.09], "In16": [2.72, 9.09, 8.07], "In17": [6.26, 4.55, 12.26], "In18": [7.21, 10.22, 10.59], "In19": [3.75, 6.66, 1.92], "In20": [1.58, 0.93, 1.96], "In21": [7.14, 10.53, 5.3], "In22": [9.68, 1.56, 0.81], "In23": [7.26, 4.57, 8.95], "In24": [11.16, 9.44, 10.3], "In25": [0.88, 8.36, 2.6], "In26": [9.12, 5.59, 3.28], "In27": [4.13, 5.8, 7.1], "In28": [4.2, 4.17, -1.23], "In29": [3.87, 2.98, 3.33], "O30": [9.85, 7.59, 10.16], "O31": [3.21, 2.49, 10.66], "O32": [10.76, 5.06, 7.33], "O33": [8.02, 0.63, 1.49], "O34": [9.54, 3.87, 1.92], "O35": [7.96, 1.67, 4.49], "O36": [6.08, 3.6, 10.45], "O37": [9.01, 0.54, 6.68], "O38": [3.69, 0.23, 8.37], "O39": [5.23, 7.38, 3.78], "O40": [9.3, 10.7, 9.89], "O41": [10.69, 9.85, 1.39], "O42": [1.63, 2.57, 7.81], "O43": [3.7, 7.79, 6.78], "O44": [4.45, 4.93, 2.85], "O45": [3.91, 9.66, 4.97], "O46": [2.21, 10.51, 0.02], "O47": [7.72, 8.63, 1.25], "O48": [5.56, 3.63, 4.93], "O49": [2.52, 4.99, 6.0], "O50": [9.61, 8.48, 7.1], "O51": [2.04, 9.99, 3.12], "O52": [8.32, 4.37, 5.25], "O53": [5.74, 2.71, 2.07], "O54": [2.07, 6.73, 3.03], "O55": [0.3, 5.04, -0.19], "O56": [-0.04, 4.95, 4.36], "O57": [3.71, 8.11, 9.82], "O58": [3.05, 5.4, 11.16], "O59": [10.59, 1.43, 3.07], "O60": [8.25, 6.23, 7.98], "O61": [0.65, 8.06, 4.85], "O62": [8.11, 5.48, 10.88], "O63": [6.79, 0.59, 8.94], "O64": [1.24, 7.59, 8.7], "O65": [5.65, 6.68, 0.85], "O66": [0.68, 2.01, 0.3], "O67": [3.73, 1.06, 2.41], "O68": [1.96, 3.17, 2.44], "O69": [5.79, 6.15, 5.9], "O70": [6.55, 8.85, 6.33], "O71": [7.79, 3.18, 7.49], "O72": [5.41, 5.67, 8.77], "O73": [10.7, 2.55, 5.58], "O74": [2.7, 5.26, 8.66], "O75": [1.02, 10.36, 8.58], "O76": [4.71, 2.93, 8.02], "O77": [8.9, 2.84, 10.13], "O78": [7.13, 5.43, 2.98], "O79": [0.73, 0.15, 5.84], "O80": [7.06, 8.27, 9.62], "O81": [9.15, 9.87, 4.26], "O82": [2.93, 2.13, 5.09], "O83": [6.08, 10.27, 3.39], "O84": [8.66, 7.05, 4.75], "O85": [10.09, 7.01, 2.05], "O86": [5.94, 1.32, 6.31], "O87": [4.17, 8.82, 1.79], "O88": [1.47, 7.77, 0.44], "O89": [5.23, 10.69, 0.02], "Zn90": [7.69, 8.19, 7.76], "Zn91": [10.29, 6.86, 8.16], "Zn92": [1.55, 6.1, 4.72], "Zn93": [0.2, 3.35, 3.21], "Zn94": [1.78, 3.77, 0.58], "Zn95": [10.51, 10.23, 7.29], "Zn96": [5.43, 7.18, 9.97], "Zn97": [4.33, 2.7, 6.2], "Zn98": [8.96, 9.74, 2.29], "Zn99": [1.98, 9.57, 5.04], "Zn100": [7.74, 6.07, 6.13], "Zn101": [6.83, 1.35, 2.84], "Zn102": [2.18, 1.23, 9.48], "Zn103": [4.72, 1.74, 0.7], "Zn104": [6.16, 8.3, 2.34], "Cr105": [8.59, 1.51, 8.51]}}, "gap_in_hse06_ev": 2.78, "gap_in_r2scan_ev": 1.63, "levels": [{"charges": "+3/+2", "above_valence_edge_in_hse06_ev": 0.05, "below_conduction_edge_in_hse06_ev": 2.73, "above_valence_edge_in_r2scan_ev": -0.18}, {"charges": "+2/+1", "above_valence_edge_in_hse06_ev": 1.26, "below_conduction_edge_in_hse06_ev": 1.53, "above_valence_edge_in_r2scan_ev": 0.8}, {"charges": "+1/0", "above_valence_edge_in_hse06_ev": 2.3, "below_conduction_edge_in_hse06_ev": 0.49, "above_valence_edge_in_r2scan_ev": 1.7}, {"charges": "0/−1", "above_valence_edge_in_hse06_ev": 3.78, "below_conduction_edge_in_hse06_ev": -1.0, "notes_on_hse06": ["Here it lies above the conduction edge, so charge −1 is at best metastable."]}], "vertical_levels": [{"from_charge": "+3", "to_charge": "+2", "above_valence_edge_in_hse06_ev": 1.36, "below_conduction_edge_in_hse06_ev": 1.43}, {"from_charge": "+2", "to_charge": "+1", "above_valence_edge_in_hse06_ev": 2.37, "below_conduction_edge_in_hse06_ev": 0.42}, {"from_charge": "+1", "to_charge": "+2", "above_valence_edge_in_hse06_ev": 0.14, "below_conduction_edge_in_hse06_ev": 2.65}, {"from_charge": "0", "to_charge": "+1", "above_valence_edge_in_hse06_ev": 0.55, "below_conduction_edge_in_hse06_ev": 2.23}, {"from_charge": "−1", "to_charge": "0", "above_valence_edge_in_hse06_ev": 2.41, "below_conduction_edge_in_hse06_ev": 0.37}], "u_by_charge_in_hse06_ev": {"+2": 1.21, "+1": 1.04, "0": 1.48}, "states_in_hse06": [{"charge": "+3", "unpaired_electrons": 0, "lowest_of_the_charges_tried_at_fermi_levels": "below 0.05 eV", "formation_energy_in_r2scan_ev": -3.33, "correction_included_in_hse06_ev": 0.68, "bonds_of_the_added_Cr": "O at 1.60, O at 1.65, O at 1.73, O at 1.80, O at 1.96 Å", "other_minima": [{"uncorrected_energy_over_this_in_hse06_ev": -0.03, "unpaired_electrons": 2, "carriers": "some trapped elsewhere in the film"}, {"uncorrected_energy_over_this_in_hse06_ev": 0.17, "unpaired_electrons": 2}, {"uncorrected_energy_over_this_in_hse06_ev": 0.19, "unpaired_electrons": 0}], "unpaired_electrons_tried_in_either_method": [0, 2], "starts": {"HSE06": 4, "r²SCAN": 16}, "largest_force_ev_per_angstrom": 0.033, "relaxed_positions_of_atoms_that_moved_over_0.15_angstrom": {"Ga2": [9.73, 1.19, 4.28], "Ga3": [10.22, 3.98, 10.67], "Ga6": [2.04, 6.5, 10.01], "Ga7": [9.86, 8.45, 5.34], "Ga8": [8.02, 7.54, -0.16], "Ga9": [10.02, 4.05, 5.8], "Ga12": [-0.34, 6.64, 0.63], "Ga13": [6.97, 2.8, 5.55], "Ga15": [5.19, 1.19, 7.82], "In21": [7.08, 10.42, 5.06], "In22": [9.82, 1.39, 0.72], "In23": [7.38, 4.75, 9.22], "In24": [11.42, 9.21, 10.4], "In25": [1.05, 8.22, 2.72], "In26": [9.17, 5.93, 3.26], "In27": [4.17, 5.94, 7.2], "O30": [9.75, 7.79, 10.32], "O31": [3.28, 2.44, 10.49], "O32": [10.82, 5.02, 7.13], "O34": [10.27, 4.9, 1.48], "O37": [9.05, 1.09, 7.42], "O40": [8.95, 11.27, 9.77], "O41": [10.68, 10.23, 1.18], "O46": [2.22, 10.58, 0.18], "O49": [2.66, 4.93, 6.04], "O50": [9.52, 8.79, 7.13], "O51": [1.9, 9.98, 3.24], "O52": [8.21, 4.17, 5.72], "O54": [2.09, 6.52, 3.13], "O55": [0.21, 5.56, -0.93], "O56": [-0.18, 4.91, 4.31], "O57": [3.57, 8.13, 9.91], "O59": [10.56, 1.8, 2.75], "O62": [8.07, 5.65, 11.03], "O63": [6.74, 0.82, 8.89], "O66": [0.44, 2.65, 0.07], "O68": [2.08, 3.03, 2.37], "O71": [7.54, 3.0, 7.94], "O73": [10.62, 2.32, 5.47], "O75": [1.04, 10.41, 8.8], "O76": [4.68, 2.98, 7.87], "O77": [8.82, 3.09, 9.88], "O78": [7.29, 5.21, 3.11], "O79": [0.91, -0.01, 6.14], "O80": [6.95, 8.41, 9.56], "O81": [9.24, 10.01, 4.27], "O84": [8.72, 7.09, 4.92], "O85": [10.0, 7.56, 2.22], "O86": [6.14, 1.26, 6.23], "O87": [4.03, 8.78, 1.85], "O88": [1.31, 7.6, 0.61], "Zn91": [10.29, 6.69, 8.4], "Zn92": [1.48, 6.05, 4.88], "Zn93": [0.37, 3.72, 2.88], "Zn94": [2.11, 3.69, 0.58], "Zn95": [10.55, 10.37, 7.48], "Zn97": [3.93, 3.21, 6.16], "Zn98": [9.1, 9.52, 2.17], "Zn99": [2.06, 9.46, 5.17], "Zn101": [6.78, 1.27, 2.67], "Zn102": [2.27, 1.28, 9.24], "Cr105": [8.23, 1.68, 8.65]}}, {"charge": "+2", "unpaired_electrons": 1, "carriers": "on or beside the defect", "lowest_of_the_charges_tried_at_fermi_levels": "above 0.05 eV and below 1.26 eV", "formation_energy_in_r2scan_ev": -3.52, "correction_included_in_hse06_ev": 0.22, "bonds_of_the_added_Cr": "O at 1.59, O at 1.78, O at 1.85, O at 1.85, O at 1.89 Å", "atoms_with_most_spin": [{"atom": "Cr105", "spin": 1.07}, {"atom": "O37", "spin": -0.12, "from_the_added_atom_angstrom": 1.6, "bonds": "Cr at 1.59, Zn at 2.05 Å"}], "other_minima": [{"uncorrected_energy_over_this_in_hse06_ev": 0.28, "unpaired_electrons": 1}, {"uncorrected_energy_over_this_in_hse06_ev": 0.94, "unpaired_electrons": 3}], "unpaired_electrons_tried_in_either_method": [1, 3], "starts": {"HSE06": 5, "r²SCAN": 18}, "largest_force_ev_per_angstrom": 0.022, "relaxed_positions_of_atoms_that_moved_over_0.15_angstrom": {"Ga2": [9.7, 1.19, 4.29], "Ga3": [10.12, 4.0, 10.68], "Ga6": [2.02, 6.48, 10.02], "Ga7": [9.85, 8.49, 5.34], "Ga8": [8.0, 7.5, -0.2], "Ga9": [10.02, 4.07, 5.78], "Ga12": [-0.35, 6.64, 0.65], "Ga13": [7.0, 2.84, 5.8], "Ga15": [5.21, 1.19, 7.89], "In20": [1.65, 0.89, 2.09], "In21": [7.02, 10.45, 5.1], "In22": [9.82, 1.31, 0.72], "In23": [7.33, 4.68, 9.08], "In24": [11.41, 9.2, 10.4], "In25": [1.03, 8.26, 2.72], "In26": [9.16, 5.91, 3.3], "O30": [9.74, 7.76, 10.33], "O31": [3.25, 2.42, 10.52], "O32": [10.81, 5.01, 7.14], "O34": [10.21, 4.9, 1.49], "O37": [9.18, 1.17, 7.44], "O40": [8.95, 11.17, 9.8], "O41": [10.69, 10.17, 1.22], "O46": [2.21, 10.56, 0.21], "O49": [2.64, 4.91, 6.03], "O50": [9.51, 8.84, 7.11], "O51": [1.92, 9.99, 3.25], "O52": [8.25, 4.26, 5.52], "O54": [2.1, 6.57, 3.13], "O55": [0.19, 5.55, -0.9], "O57": [3.56, 8.12, 9.92], "O58": [2.95, 5.29, 11.19], "O59": [10.55, 1.78, 2.76], "O63": [6.76, 0.86, 8.91], "O66": [0.36, 2.68, 0.1], "O68": [2.07, 3.02, 2.38], "O71": [7.42, 3.05, 7.7], "O73": [10.64, 2.34, 5.43], "O75": [1.06, 10.4, 8.82], "O76": [4.55, 2.94, 7.92], "O77": [8.82, 3.13, 9.73], "O78": [7.27, 5.27, 3.04], "O79": [0.94, -0.02, 6.15], "O80": [6.93, 8.38, 9.54], "O81": [9.24, 10.02, 4.25], "O84": [8.72, 7.14, 4.9], "O85": [9.99, 7.54, 2.24], "O88": [1.3, 7.59, 0.61], "Zn91": [10.28, 6.65, 8.42], "Zn92": [1.49, 6.06, 4.86], "Zn93": [0.35, 3.7, 2.88], "Zn94": [2.05, 3.67, 0.57], "Zn95": [10.57, 10.38, 7.5], "Zn97": [3.97, 3.14, 6.15], "Zn98": [9.05, 9.5, 2.19], "Zn99": [2.08, 9.45, 5.18], "Zn102": [2.31, 1.28, 9.21], "Cr105": [8.3, 1.72, 8.64]}}, {"charge": "+1", "unpaired_electrons": 2, "carriers": "on or beside the defect", "lowest_of_the_charges_tried_at_fermi_levels": "above 1.26 eV and below 2.30 eV", "formation_energy_in_r2scan_ev": -2.72, "correction_included_in_hse06_ev": -0.01, "bonds_of_the_added_Cr": "O at 1.70, O at 1.78, O at 1.89, O at 1.93, O at 2.00 Å", "atoms_with_most_spin": [{"atom": "Cr105", "spin": 1.96}], "other_minima": [{"uncorrected_energy_over_this_in_hse06_ev": 0.12, "unpaired_electrons": 2}], "unpaired_electrons_tried_in_either_method": [0, 2], "starts": {"HSE06": 2, "r²SCAN": 13}, "largest_force_ev_per_angstrom": 0.015, "relaxed_positions_of_atoms_that_moved_over_0.15_angstrom": {"Ga2": [9.72, 1.19, 4.32], "Ga3": [10.13, 3.96, 10.68], "Ga6": [1.92, 6.42, 10.01], "Ga7": [9.88, 8.48, 5.38], "Ga8": [7.97, 7.47, -0.2], "Ga9": [10.04, 4.07, 5.76], "Ga10": [1.43, 1.69, 6.07], "Ga12": [-0.38, 6.61, 0.66], "Ga15": [5.21, 1.21, 7.9], "In20": [1.69, 0.91, 2.12], "In22": [9.85, 1.23, 0.66], "In24": [11.38, 9.18, 10.39], "In25": [1.0, 8.29, 2.69], "In26": [9.15, 5.89, 3.34], "In29": [4.03, 2.91, 3.31], "O30": [9.71, 7.71, 10.33], "O31": [3.27, 2.42, 10.52], "O32": [10.81, 5.03, 7.12], "O34": [10.17, 4.87, 1.48], "O37": [9.02, 1.0, 7.27], "O40": [9.06, 11.0, 9.74], "O41": [10.69, 10.08, 1.25], "O46": [2.19, 10.59, 0.23], "O47": [7.59, 8.65, 1.18], "O50": [9.61, 8.68, 7.2], "O51": [1.91, 10.0, 3.28], "O52": [8.28, 4.31, 5.39], "O55": [0.19, 5.52, -0.89], "O57": [3.59, 8.22, 9.94], "O58": [2.92, 5.28, 11.18], "O59": [10.55, 1.74, 2.75], "O62": [7.96, 5.55, 10.9], "O63": [6.71, 0.89, 8.97], "O66": [0.38, 2.64, 0.1], "O68": [2.07, 3.03, 2.39], "O71": [7.46, 3.11, 7.61], "O73": [10.68, 2.36, 5.41], "O75": [1.05, 10.38, 8.81], "O76": [4.55, 2.97, 7.91], "O77": [8.81, 3.09, 9.76], "O79": [0.91, -0.04, 6.2], "O80": [6.92, 8.37, 9.54], "O81": [9.25, 10.01, 4.3], "O84": [8.72, 7.16, 4.92], "O85": [9.97, 7.5, 2.25], "O88": [1.28, 7.58, 0.61], "Zn91": [10.25, 6.76, 8.34], "Zn93": [0.32, 3.66, 2.87], "Zn94": [2.06, 3.64, 0.58], "Zn95": [10.44, 10.45, 7.58], "Zn96": [5.26, 7.27, 9.96], "Zn97": [4.01, 3.11, 6.13], "Zn98": [9.03, 9.48, 2.2], "Zn99": [2.06, 9.47, 5.19], "Zn102": [2.29, 1.27, 9.24], "Zn103": [4.95, 1.9, 0.5], "Cr105": [8.27, 1.68, 8.63]}}, {"charge": "0", "unpaired_electrons": 3, "carriers": "on or beside the defect", "lowest_of_the_charges_tried_at_fermi_levels": "above 2.30 eV", "formation_energy_in_r2scan_ev": -1.02, "bonds_of_the_added_Cr": "O at 1.86, O at 1.92, O at 1.93, O at 2.03, O at 2.13 Å", "atoms_with_most_spin": [{"atom": "Cr105", "spin": 2.81}], "unpaired_electrons_tried_in_either_method": [1, 3], "starts": {"HSE06": 3, "r²SCAN": 10}, "largest_force_ev_per_angstrom": 0.032, "relaxed_positions_of_atoms_that_moved_over_0.15_angstrom": {"In22": [9.73, 1.38, 0.6], "O37": [8.78, 0.54, 6.95], "O40": [9.23, 10.71, 9.74], "O63": [6.81, 0.77, 9.02], "O71": [7.77, 3.05, 7.59], "Zn95": [10.37, 10.32, 7.39], "Cr105": [8.45, 1.52, 8.56]}}, {"charge": "−1", "unpaired_electrons": 4, "carriers": "on or beside the defect", "correction_included_in_hse06_ev": 0.21, "bonds_of_the_added_Cr": "O at 1.99, O at 2.09, O at 2.10, O at 2.14, O at 2.23 Å", "atoms_with_most_spin": [{"atom": "Cr105", "spin": 3.67}], "other_minima": [{"uncorrected_energy_over_this_in_hse06_ev": -0.15, "unpaired_electrons": 4, "carriers": "some away from the defect"}, {"uncorrected_energy_over_this_in_hse06_ev": -0.15, "unpaired_electrons": 2, "carriers": "some away from the defect"}], "unpaired_electrons_tried_in_either_method": [0, 2, 4], "starts": {"HSE06": 4, "r²SCAN": 13}, "largest_force_ev_per_angstrom": 0.026, "relaxed_positions_of_atoms_that_moved_over_0.15_angstrom": {"In22": [9.67, 1.44, 0.48], "O40": [9.32, 10.66, 9.71], "Zn95": [10.41, 10.32, 7.39]}}]}